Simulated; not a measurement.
{"formula": "Ba3Sc2O7", "space_group": "I4/mmm", "property": "optical response and colour of a metal", "method": {"name": "r²SCAN", "program": "dft", "known_error": "In our tests on 21 metals, its reflectance near 633 nm missed the measured one by 4 percentage points in the median, but by 19 to 28 in copper, TiN and AuAl₂, and in an earlier test by 38 in VN."}, "notes": ["The spectrum is that of independent particles, without local fields or spin–orbit coupling. The free electrons' damping isn't calculated, but taken as 0.1 eV. The transitions between bands are smeared by 0.1 eV, and their lifetimes, which would smooth peaks and dips, are left out.", "A reflectance is a flat surface's at normal incidence, and the colour is that of its mirror reflection in daylight. They and ε are means over polarisations. The film is free-standing and has that mean ε, and the sunlight is AM1.5G. The sphere is far smaller than the wavelength, and a value for a range is a mean over photon energy. The dip is the lowest clear local minimum from 390 to 750 nm, and its place is only rough.", "These are the figures of the magnetic order that is given, and can change much with that order. The plasma energy and colour can be far off if the moments are false.", "The lowest plasmon is taken as the first energy at which ε₁ rises through zero with an ε₂ under 2, or under 5 if that zero is sharp. The strongest peak of energy loss can lie far higher.", "The remaining notes are on the crystal's structure and ground state.", "Without a U, r²SCAN can turn an insulating oxide or halide with moments into a metal.", "r²SCAN can give a metal moments that are too large, or that the real one lacks, and can choose the wrong order."], "caution": "The crystal's structure or ground state is in some doubt; see the notes after the results.", "values": {"unscreened_plasma_energy_of_free_electrons_eV": 1.61, "least_unscreened_plasma_energy_over_polarisations_eV": 1.28, "polarisation_of_plasmon_and_onset": "across c", "lowest_plasmon_eV": 1.36, "interband_onset_eV": null, "width_of_clear_window_above_plasmon_eV": 0.0, "reflectance_percent": {"450 nm": 5, "550 nm": 4, "633 nm": 6, "650 nm": 6}, "permittivity_at_633_nm": {"ε1": 1.0, "ε2": 0.86}, "dip_in_reflectance": {"wavelength_nm": 510, "reflectance_percent": 3}, "interband_ε2": {"0.5 eV": 14, "0.75 eV": 5.2, "1 eV": 5.7, "1.25 eV": 1.9, "1.5 eV": 1.4, "2 eV": 0.81, "3 eV": 0.03, "5 eV": 0.1}, "colour_CIELAB": {"L*": 25, "a*": 11, "b*": -1, "C*": 11}, "sunlight_absorbed_by_an_opaque_piece_percent": 75, "daylight_through_a_10_nm_film_percent": 95, "width_of_hyperbolic_range_eV": 0.0, "absorption_of_a_small_sphere_in_water_um2_per_um3": {"400 to 700 nm": 4.0, "700 to 1350 nm": 24}, "mean_interband_ε2_from_800_to_2500_nm": 4.7}, "structure": {"cell": {"a": 4.179, "c": 21.649}, "sites": [["Ba", "2a", 0, 0, 0], ["Ba", "4e", 0, 0, 0.1832], ["Sc", "4e", 0, 0, 0.4031], ["O", "2b", 0, 0, 0.5], ["O", "4e", 0, 0, 0.3058], ["O", "8g", 0, 0.5, 0.096]], "relaxed_in": "r²SCAN", "starting_structure": "a calculated one from the Alexandria database"}, "ground_state": {"method": "r²SCAN", "program": "dft", "energy_above_hull_meV_per_atom": 81, "magnetic_order": "ferromagnetic", "kind_of_order_is_decided_in_this_method": false}, "notes_on_the_results": {"notes": ["The free electrons' plasma energy is 1.61 eV (1.8 across c and 1.3 along c). The plasmon is given for light polarised across c, where the crystal conducts best. With the transitions between bands, the lowest plasmon lies at 1.36 eV, where that polarisation's ε₁ rises through zero and ε₂, with the free electrons' part, is 1.4. By axis, the lowest plasmons are: 1.36 eV across c and 1.83 eV along c.", "For light polarised across c, the ε₂ of the transitions between bands is already over 1 at 0.3 eV, the lowest energy that is looked at, so no onset is given. But it falls under 1 higher up. Counting only energies below 5 eV, it stays there longest from 1.78 eV, and that stretch ends at 5.49 eV. It is over 1 at the plasmon, so no clear window, in which it would stay under 1, opens there.", "At 633 nm, by axis, ε is 1.3 + 0.55i across c and 0.36 + 1.5i along c. Depending on the polarisation, it reflects 2% across c and 13% along c, a contrast of 11 points.", "Between 0.5 and 5 eV, a small sphere of it in water absorbs with its most prominent peak at 1.37 eV, where its cross-section for each volume is 32 μm² per μm³ and ε is −3.3 + 2.2i for the polarisation that absorbs most. The sphere's plasmon needs ε₁ near −3.5 and a small ε₂.", "From 1.37 eV to 1.82 eV, ε₁ is negative for one polarisation and positive for another. But to count as hyperbolic it has to be larger in size than ε₂ in both, and no such range is 0.05 eV wide. Within that stretch it comes nearest at 1.56 eV, where ε is 0.89 + 1.3i across c and −1.6 + 2.0i along c.", "The remaining notes are on the crystal's structure and ground state.", "The magnetic order is undecided, since the lowest states are too close to rank with confidence."]}, "run_times": {"this_property": ["r²SCAN single point with independent-particle optics (12 atoms, 576 k-points, 83 empty bands, spin-polarised): 10 min on 16 vCPUs (AMD EPYC)."]}}